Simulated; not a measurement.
{"formula": "ZnCrTeO6", "space_group": "P-31c", "property": "band gap", "method": {"name": "HSE06, without phonons or spin–orbit coupling, but for the values that name the coupling", "program": "dft", "known_error": "In our tests on 44 magnetic insulators of 3d metals, HSE06 missed the measured gap, mostly an edge of absorption, by 0.7 eV on average, and was usually too wide."}, "notes": ["The least direct gap is taken within one spin.", "HSE06's band edges were sought on its k-mesh, at points where the ground state's bands lie at or near their edges, and where its own levels pointed to a narrower gap. So a place that symmetry doesn't fix is usually taken from those bands, and is only rough.", "HSE06 can hold up moments and open a false gap in a compound that is really a metal, as many with one d electron or a mixed valence are.", "That is with the moments along c, and is only an estimate, since a magnet's band edges may be other states in the two methods.", "Coordinates of k are in the reciprocal axes of the conventional cell.", "The remaining notes are on the crystal's structure and ground state.", "r²SCAN can choose the wrong magnetic order, or give one to a crystal that really has none."], "caution": "The crystal's structure or ground state is in some doubt; see the notes after the results.", "structure": {"cell": {"a": 5.012, "c": 8.952}, "sites": [["Zn", "2b", 0, 0, 0], ["Cr", "2c", "1/3", "2/3", 0.25], ["Te", "2d", "2/3", "1/3", 0.25], ["O", "12i", 0.0026, 0.3572, 0.134]], "relaxed_in": "r²SCAN", "starting_structure": "a calculated one from the Alexandria database"}, "values": {"band_gap_eV": 2.21, "gap_type": "indirect", "valence_top_at": "near k = (0.51, −0.26, 0.39)", "conduction_bottom_at": "Γ", "least_direct_gap_eV": 2.27, "least_direct_gap_at": "near k = (0.51, −0.26, 0.39)", "band_gap_with_spin_orbit_eV": 2.21}, "ground_state": {"method": "r²SCAN", "program": "dft", "energy_above_hull_meV_per_atom": 62, "band_gap_eV": 0.45, "band_gap_with_spin_orbit_eV": 0.45, "magnetic_order": "ferromagnetic"}, "notes_on_the_results": {"notes": ["Both edges belong to the majority spin.", "Spin–orbit coupling doesn't change the gap in r²SCAN on this structure, and so is taken not to change HSE06's.", "The remaining notes are on the crystal's structure and ground state.", "A distortion to a lower symmetry strains the crystal by up to 1.3% and shifts atoms by up to 0.08 Å, which is averaged out in the structure that is given."]}, "run_times": {"this_property": ["HSE06 single point with band energies (18 atoms, 32 k-points, bands at 7 k-points, spin-polarised): 52 s on 16 vCPUs (AMD EPYC)."]}}